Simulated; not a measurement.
{"formula": "ZrZnGaAl", "space_group": "Pmmm", "property": "optical response and colour of a metal", "method": {"name": "r²SCAN", "program": "dft", "known_error": "In our tests on 21 metals, its reflectance near 633 nm missed the measured one by 4 percentage points in the median, but by 19 to 28 in copper, TiN and AuAl₂, and in an earlier test by 38 in VN."}, "notes": ["The spectrum is that of independent particles, without local fields or spin–orbit coupling. The free electrons' damping isn't calculated, but taken as 0.1 eV. The transitions between bands are smeared by 0.1 eV, and their lifetimes, which would smooth peaks and dips, are left out.", "A reflectance is a flat surface's at normal incidence, and the colour is that of its mirror reflection in daylight. They and ε are means over polarisations. The film is free-standing and has that mean ε, and the sunlight is AM1.5G. The sphere is far smaller than the wavelength, and a value for a range is a mean over photon energy.", "The lowest plasmon is taken as the first energy at which ε₁ rises through zero with an ε₂ under 2, or under 5 if that zero is sharp. The strongest peak of energy loss can lie far higher. Over 8 eV ε₁ often grazes zero, so the plasmon can be many eV wide, and another zero could have counted. Its energy hasn't been tested against measurement."], "values": {"unscreened_plasma_energy_of_free_electrons_eV": 5.73, "least_unscreened_plasma_energy_over_polarisations_eV": 5.62, "polarisation_of_plasmon_and_onset": "none, as they are those of the mean ε", "lowest_plasmon_eV": 15.69, "interband_onset_eV": null, "reflectance_percent": {"450 nm": 55, "550 nm": 52, "633 nm": 48, "650 nm": 47}, "permittivity_at_633_nm": {"ε1": 12, "ε2": 19}, "interband_ε2": {"0.5 eV": 5.6, "0.75 eV": 11, "1 eV": 12, "1.25 eV": 12, "1.5 eV": 13, "2 eV": 19, "3 eV": 22, "5 eV": 14}, "colour_CIELAB": {"L*": 77, "a*": -2, "b*": -4, "C*": 5}, "sunlight_absorbed_by_an_opaque_piece_percent": 46, "daylight_through_a_10_nm_film_percent": 19, "width_of_hyperbolic_range_eV": 0.0, "absorption_of_a_small_sphere_in_water_um2_per_um3": {"400 to 700 nm": 9.6, "700 to 1350 nm": 7.4}, "mean_interband_ε2_from_800_to_2500_nm": 11}, "structure": {"cell": {"a": 4.013, "b": 4.044, "c": 4.08}, "sites": [["Zr", "1a", 0, 0, 0], ["Zn", "1g", 0, 0.5, 0.5], ["Ga", "1f", 0.5, 0.5, 0], ["Al", "1d", 0.5, 0, 0.5]], "relaxed_in": "r²SCAN", "starting_structure": "a calculated one from the Alexandria database"}, "ground_state": {"method": "r²SCAN", "program": "dft", "energy_above_hull_meV_per_atom": 0, "magnetic_order": "none"}, "notes_on_the_results": {"notes": ["The free electrons' plasma energy is 5.73 eV (5.9 along a, 5.6 along b and 5.7 along c). The mean ε₁ first rises through zero at 1.22 eV, but with an ε₂ of 14 that is too damped to count as a plasmon. The lowest zero that is sharp, or has little loss, is the plasmon at 15.69 eV.", "Up to 8 eV, the mean ε₂ of the transitions between bands has local peaks of 24 at 2.6 eV and 14 at 5.0 eV. It is already over 1 at 0.3 eV, the lowest energy that is looked at, so no onset is given. A clear window, in which it stays under 1 just above the plasmon, is looked for only where the plasmon lies under 5 eV.", "At 633 nm, depending on the polarisation, it reflects 48% along a, 52% along b and 44% along c, a contrast of 7 points by the unrounded values.", "Between 0.5 and 5 eV, a small sphere of it in water absorbs with its most prominent peak at 1.18 eV, where its cross-section for each volume is 9.3 μm² per μm³ and ε is −1.8 + 10i for the polarisation that absorbs most. By 5 eV that cross-section has risen further, to 38. The sphere's plasmon needs ε₁ near −3.5 and a small ε₂.", "From 3.93 eV to 4.95 eV, ε₁ is negative for one polarisation and positive for another, and that is the widest of several such stretches. But to count as hyperbolic it has to be larger in size than ε₂ in both, and no such range is 0.05 eV wide. Within that stretch it comes nearest at 4.85 eV, where ε is 1.6 + 15i along a, 0.22 + 13i along b and −1.3 + 13i along c."]}, "run_times": {"this_property": ["r²SCAN single point with independent-particle optics (4 atoms, 896 k-points, 26 empty bands, k·p interpolation between the k-points): 6.1 min on 4 vCPUs (AMD EPYC)."]}}